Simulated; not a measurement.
{"formula": "Ag2Nb(S2)(P2S6)", "space_group": "Pnma", "property": "relaxed structure and ground state", "method": {"name": "MS2", "program": "VASP 6.6.1", "in_general": "The crystal is relaxed with density functional theory in VASP, a plane-wave PAW code, using MS2, a meta-GGA functional, with spin. DFT starts from a learned potential's guess (PET-MAD or PET-OMat) where that lies near the starting structure, and from the starting structure too where the guess goes far. A few collinear magnetic orders are tried wherever a moment survives, and the relaxation keeps the starting symmetry unless such an order lowers it. All this is at 0 K, for perfectly ordered crystals, without zero-point energy, spin–orbit coupling, a Hubbard U or long-range dispersion forces. VASP gives the energies, forces and stresses, and our own optimiser moves the atoms and the cell, with the stress corrected for the finite cutoff. In our tests, runs on one structure settled in states up to 0.17 eV per atom apart, and volumes were up to 8% too small."}, "caution": "Some of these results are doubtful; see the notes after them.", "values": {"volume_Å3_per_atom": 21.59, "density_g_per_cm3": 3.71, "formation_energy_eV_per_atom": -0.412, "band_gap_eV": 2.01, "least_direct_gap_eV": 2.03, "magnetic_order": "none"}, "structure": {"cell": {"a": 12.436, "b": 26.677, "c": 6.769}, "sites": [["Ag", "8d", 0.0904, 0.0611, -0.0298], ["Ag", "8d", 0.1571, 0.0388, 0.5528], ["Nb", "8d", 0.14, 0.6961, 0.9787], ["P", "8d", 0.1145, 0.606, 0.3235], ["P", "8d", 0.1662, 0.6072, 0.6382], ["S", "4c", 0.0247, 0.25, 0.0438], ["S", "4c", 0.1956, 0.25, 0.5074], ["S", "4c", 0.2899, 0.25, 0.7506], ["S", "4c", 0.4322, 0.25, 0.2104], ["S", "8d", 0.0161, 0.6639, 0.2629], ["S", "8d", 0.0322, 0.6214, 0.7966], ["S", "8d", 0.0399, 0.5382, 0.2945], ["S", "8d", 0.2509, 0.5416, 0.6806], ["S", "8d", 0.2364, 0.1657, 0.1916], ["S", "8d", 0.2481, 0.6207, 0.1617]], "relaxed_in": "MS2", "starting_structure": "a measured one from the Crystallography Open Database", "before_relaxation": {"space_group": "Pnma", "cell": {"a": 12.219, "b": 26.372, "c": 6.752}, "sites": [["Ag", "8d", 0.0848, 0.0546, 0.0133], ["Ag", "8d", 0.1493, 0.0437, 0.5078], ["Nb", "8d", 0.1325, 0.6956, 0.9667], ["P", "8d", 0.1068, 0.6064, 0.3074], ["P", "8d", 0.1576, 0.6071, 0.6257], ["S", "4c", 0.0351, 0.25, 0.0604], ["S", "4c", 0.2002, 0.25, 0.4996], ["S", "4c", 0.2977, 0.25, 0.7404], ["S", "4c", 0.4388, 0.25, 0.1957], ["S", "8d", 0.005, 0.6645, 0.251], ["S", "8d", 0.0188, 0.6228, 0.7765], ["S", "8d", 0.0309, 0.5375, 0.2804], ["S", "8d", 0.2346, 0.5393, 0.6737], ["S", "8d", 0.2417, 0.1659, 0.1764], ["S", "8d", 0.2434, 0.6213, 0.1479]]}}, "measured": ["The calculation began from the structure of COD 1509676 (Wu and Bensch, Journal of Solid State Chemistry, 2008, doi:10.1016/j.jssc.2008.11.017)."], "notes_on_the_results": {"notes": ["Relaxed Ag₂Nb(S₂)(P₂S₆): space group Pnma, 104 atoms in the primitive cell, 21.59 Å³ per atom, 3.71 g/cm³", "Neighbours: Ag1 has 4 S (2 at 2.49, 1 at 2.72 and 1 at 3.30 Å) and 1 Ag at 3.00 Å [AgS₄, with angles of 89 to 151°; 2 more S at 3.43 to 3.50 Å]. Ag2 has 5 S at 2.59 to 3.06 Å and 1 Ag at 3.00 Å. Nb has 8 S at 2.48 to 2.72 Å and 1 Nb at 2.88 Å. P1 and P2 have 3 S at 2.01 to 2.06 Å and 1 P at 2.23 Å. S1, S2, S3 and S4 have 1 S at 2.02 Å and 2 Nb at 2.48 to 2.51 Å. S5 and S9 have 1 P at 2.01 Å and 1 Nb at 2.61 Å (P–S–Nb 91 to 93°). S6 has 1 P at 2.02 Å, 1 Nb at 2.70 Å and 1 Ag at 2.72 Å. S7 has 1 P at 2.04 Å and 3 Ag (1 at 2.49, 1 at 2.66 and 1 at 3.06 Å). S8 has 1 P at 2.06 Å and 3 Ag (1 at 2.49, 1 at 2.59 and 1 at 2.77 Å). S10 has 1 P at 2.03 Å, 2 Ag at 2.59 and 3.30 Å and 1 Nb at 2.72 Å. The shortest Ag–P distance is 3.45 Å.", "DFT ends in this structure from a learned potential's guess. From the starting structure it ends in a similar one, which isn't clearly lower.", "Formation energy: −0.412 eV per atom, from fcc Ag (space group Fm-3m), bcc Nb (space group Im-3m), black P (space group Cmce; measured enthalpies usually start from red P or else from white P, which lies higher) and orthorhombic S₈ (space group Fddd).", "Magnetism: no moments survive from a start with parallel spins.", "Band gap (MS2): 2.01 eV, indirect, from Γ to a point near k = (0, 0, 0.17). At their nearest, the two edges' k-points lie 0.15 Å⁻¹ apart. The least direct gap is 2.03 eV, at Γ. Here k is in the reciprocal axes of the conventional cell."]}, "run_times": {"this_calculation": ["The learned potential PET-MAD, first guess at the structure, which DFT may not use (104 atoms): 31 s on 4 vCPUs (AMD EPYC).", "VASP, MS2 single point, 4 runs (104 atoms): from 52 min (4 k-points, spin-polarised, light settings) to 2.8 h (12 k-points) on 16 vCPUs, summing to 5.9 h.", "The learned potential PET-OMat, finite-difference Hessian to precondition DFT's relaxation, 3 runs (104 atoms): 23 to 43 s each on 4 vCPUs, summing to 98 s.", "VASP, MS2 relaxation, 3 runs (104 atoms, 4 k-points): from 98 min (3 steps) to 6.8 h (13 steps) on 32 vCPUs (AMD EPYC), summing to 11 h.", "VASP, MS2 single point with band energies (104 atoms, 6 k-points, bands at 44 k-points): 4.1 h on 32 vCPUs (AMD EPYC).", "Together these used 590 vCPU-hours."]}}